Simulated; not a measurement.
{"formula": "CsCuPaTe3", "space_group": "Cmcm", "property": "magnetic ordering temperature, exchange couplings and magnons", "method": {"name": "r²SCAN linear response, with a classical Monte Carlo", "program": "The DFT code and UppASD 6.0.2", "known_error": "Our tests had too few crystals with such spins to give its error."}, "notes": ["The spins are turned slightly, with all the electrons free to relax, and the energy is mapped on E = −Σ J e·e over pairs of unit vectors, so a positive J favours parallel spins.", "The response is on a k-mesh of 45 points, with 252 empty bands and a smearing of 0.05 eV.", "The Curie–Weiss temperature is much rougher than an ordering temperature, and can have the wrong sign where couplings compete.", "With the same couplings, quantum spins S would have mean-field and Curie–Weiss temperatures (S + 1)/S times as large as these classical ones.", "The remaining notes are on the crystal's structure and ground state.", "Few compounds of Pa have been made, so a missing competing phase is likelier than usual.", "A partly filled 5f shell has several states in r²SCAN, and a calculation can end in one that is up to 0.1 eV per atom above the lowest, with another gap and another ranking of the magnetic orders.", "With moments on an open 5f shell, the gap in r²SCAN+rVV10 was typically one to two thirds of HSE06's in our tests, both without spin–orbit coupling, which may narrow them.", "With spin–orbit coupling a gap in r²SCAN+rVV10 is usually too narrow, so it needn't be nearer the real one than the gap without.", "r²SCAN+rVV10 can choose the wrong magnetic order, or give one to a crystal that really has none."], "caution": "Some of these results are doubtful; see the notes after them.", "values": {"neel_temperature_K": null}, "structure": {"cell": {"a": 4.392, "b": 16.687, "c": 11.513}, "sites": [["Cs", "4c", 0, 0.2577, 0.25], ["Cu", "4c", 0, 0.5333, 0.25], ["Pa", "4a", 0, 0, 0], ["Te", "4c", 0, 0.9412, 0.25], ["Te", "8f", 0, 0.377, 0.5623]], "relaxed_in": "r²SCAN+rVV10", "starting_structure": "a calculated one from the Open Quantum Materials Database"}, "ground_state": {"method": "r²SCAN+rVV10", "program": "dft", "energy_above_hull_meV_per_atom": 0, "magnetic_order": "antiferromagnetic"}, "notes_on_the_results": {"notes": ["Because of the f moments of Pa, none of the figures below is given as a value.", "In this calculation it is an insulator. Its spins are Pa 1.03 μB, with what they induce around them. Spin–orbit coupling is left out, and the functional describes the f moments of Pa badly, so what follows may be far from the truth.", "The chief couplings in meV, each with the first atom's number of such neighbours and how their spins lie: Pa–Pa −1.71 (2 at 4.39 Å, opposed), −1.62 (2 at 5.76 Å, opposed), +0.07 (4 at 7.24 Å, parallel), −0.33 (2 at 8.78 Å, parallel), −0.02 (4 at 10.63 Å, half opposed). They are chosen by strength, number and nearness, and the strongest left out is Pa–Pa −0.11 (2 at 11.51 Å, parallel).", "All of one atom's couplings add up to: Pa +6.34 meV. In such a sum each counts as positive where it favours this order. The model fades them out between 7 and 14 Å, and each sum is of the faded ones, though the chief couplings are given whole. In the model, parallel spins lie 6.7 meV per spin above this order, with the structure held.", "In the model this order is stable against every small turn, so no spiral, canting or other order lies lower.", "In a classical Monte Carlo (UppASD) it orders at 7.7 K, against 25 K in mean field. In one direction its order has next to no stiffness, since its layers or chains are hardly coupled or since couplings cancel, and a lone layer or chain of such spins never quite orders. So the Monte Carlo's figure is only an estimate: the temperature at which the order spreads across the finite sample that was simulated, or across one of its layers. Whether and where the real crystal orders would depend on its anisotropy and on quantum fluctuations, which are left out. The Curie–Weiss temperature is −27 K for these classical spins.", "Magnons, by UppASD's linear spin-wave theory without anisotropy: their band is 14 meV wide, and long waves travel at 7.9 km/s in the fastest direction. The long waves' speed in the slowest direction couldn't be settled.", "In our tests this response put near neighbours' couplings up to about 4 meV too far in favour of the order that it started from. With couplings as weak as these, that can decide whether the order is stable, and raise its temperature and its magnons' energies and speeds.", "The remaining notes are on the crystal's structure and ground state.", "The ground state's moments on protactinium are the spins alone, without the orbital moments that spin–orbit coupling brings. The real moments on protactinium, and their order, may be quite different, or they may vanish.", "The ground state's band edges weren't searched for again with spin–orbit coupling, so its gap with that may be too wide."]}, "run_times": {"this_property": ["r²SCAN single point (24 atoms, 20 k-points, spin-polarised, light settings): 29 s on 16 vCPUs (Intel Xeon).", "r²SCAN single point with exchange couplings (24 atoms, 45 k-points, spin-polarised): 13 min on 32 vCPUs (AMD EPYC).", "UppASD, classical Heisenberg Monte Carlo temperature scan with the model's ground state and spin waves (4 spins and 100 couplings per cell, supercells of some thousands of spins): 16 s on 16 vCPUs (Intel Xeon).", "Together these used 7.0 vCPU-hours."]}}